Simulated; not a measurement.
{"formula": "Hf3TiO8", "space_group": "I-42m", "property": "point defect", "of": {"defect": "Al on Ti's site"}, "method": {"name": "DD-RSH-CAM supercell at one k-point, with the atoms held where r²SCAN left them after a search in PBEsol, and corrected for its size", "program": "VASP 6.6.1, with our DFT code for the band gap and the permittivities, and pydefect 0.10.1 for the correction", "known_error": "Four deep acceptors' levels were 0.4 to 1.2 eV deeper than measured."}, "notes": ["Charges from +3 to −1 were calculated, in a supercell of 60 atoms whose images lie 9.5 Å apart. There, at one mean-value k-point, away from Γ, VASP relaxed 14 defect structures with PBEsol, and then, with r²SCAN, the best at each charge that the defect held. A relaxation stops, often at its first step in the second functional, once it is predicted to gain under 4 meV more in the first or 8 meV in the second, and that gain is counted. One that runs out of steps may have up to 50 meV left. The size correction (after Kumagai and Oba) uses a static permittivity of 17 to 56 by axis.", "The remaining notes are on the crystal's structure and ground state.", "In a wide-gap oxide of Ti, V, Nb, Ta, Mo or W, the gap in r²SCAN is typically 0 to 15% below the measured edge of absorption, by our tests."], "caution": "Some of these results are doubtful; see the notes after them.", "values": {"host_band_gap_eV": 6.28, "stable_charges": [3, 1, -1], "transition_levels": [{"charges": "+3/+1", "above_valence_band_eV": 1.59, "below_conduction_band_eV": 4.68}, {"charges": "+1/-1", "above_valence_band_eV": 1.72, "below_conduction_band_eV": 4.56}]}, "structure": {"cell": {"a": 5.012, "c": 10.408}, "sites": [["Hf", "2a", 0, 0, 0], ["Hf", "4d", 0, 0.5, 0.25], ["Ti", "2b", 0, 0, 0.5], ["O", "8i", 0.208, 0.208, 0.1572], ["O", "8i", 0.2238, 0.2238, 0.4084]], "relaxed_in": "r²SCAN", "starting_structure": "an ordered model of a disordered alloy, made by putting other elements into a structure from the Materials Project or the Crystallography Open Database and relaxing it with the learned potential PET-OMat"}, "ground_state": {"method": "r²SCAN", "program": "our DFT code", "energy_above_hull_meV_per_atom": 35, "magnetic_order": "none"}, "repeats": [{"of": "the study of a defect in DD-RSH-CAM", "report": ["Our DFT code repeated one DD-RSH-CAM run for each charge that counts, on the structure that was picked from VASP's runs, with its own PAW files. Counting from the valence-band top, it has (+3/+1) at 1.63 eV (1.59 eV); (+1/−1) at 1.72 eV (1.72 eV). VASP's values are in brackets. The gap, the step from the supercell's k-point to the true valence-band top and the permittivity weren't repeated. Our DFT code's orbitals weren't examined, so VASP's runs decide which states count."], "run_times": {"this_calculation": ["Our DFT code, DD-RSH-CAM single point, 6 runs (60 atoms, 1 k-point): from 2.7 min (charged cell) to 8.7 min (spin-polarised, charged cell) on 16 vCPUs (AMD EPYC), summing to 29 min.", "pydefect, finite-size charge corrections, 4 runs: 2 to 4 s each on 4 vCPUs (AMD EPYC), summing to 11 s.", "Our DFT code, r²SCAN single point with band energies (12 atoms, 147 k-points, bands at 26 k-points): 18 s on 4 vCPUs (AMD EPYC).", "Together these used 7.6 vCPU-hours."]}}], "notes_on_the_results": {"notes": ["VASP then ran DD-RSH-CAM on five of the defect's structures and on the perfect cell, with the atoms held. Those are the states that were stable in r²SCAN or might become so, and the hybrid hasn't tested any other charge. The valence-band top is the perfect cell's highest level, moved by r²SCAN's step from its k-point to the true top, and the gap of 6.3 eV is DD-RSH-CAM's by our DFT code. These values leave out spin–orbit coupling, which hardly changes the ground state's gap. DD-RSH-CAM's share of exact exchange falls from 100% at short range to 20% at long range, which is the inverse of the crystal's electronic permittivity, and is half way between at 0.3 Å. Where a band edge is made of d levels whose shell isn't full, DD-RSH-CAM's gap can be far too wide: by 1 to 3 eV in the monoxides from MnO to NiO (Liu et al., 2020, J. Phys.: Condens. Matter 32, 015502). In our tests it is 0.7 eV too wide in TiO₂, whose shell is empty, and in LiCoO₂, whose cobalt has no moment, it is 6.5 eV where HSE06 gives 4.2.", "As the Fermi level rises through the gap, the defect's charge goes from +3 to +1, then −1. (+3/+1) lies 1.59 eV above the valence-band top and 4.68 eV below the conduction-band bottom. It takes more than one electron at once (negative U), and there the charge +2 lies 0.32 eV higher. (+1/−1) lies 1.72 eV above the valence-band top and 4.56 eV below the conduction-band bottom. It takes more than one electron at once (negative U), and there the charge 0 lies 0.40 eV higher.", "Counting from the valence-band top, the study from r²SCAN's energies, in HSE06's gap of 5.2 eV, has (+3/+1) at 0.89 eV; (+1/−1) at 0.92 eV. That puts (+3/+1) 4.27 eV and (+1/−1) 4.24 eV below HSE06's conduction-band bottom.", "At a charge of −1, it has 4 O at 1.82 Å, where Ti had 4 O at 1.85 Å. At a charge of +1, it has 5 O at 1.78 to 2.01 Å, where Ti had 4 O at 1.85 Å, and lies 0.5 Å off the site, and one O atom has moved 1.1 Å off its site. At a charge of +3, it has 5 O at 1.73 to 2.06 Å, where Ti had 4 O at 1.85 Å, and lies 0.8 Å off the site, and one O atom has moved 1.3 Å off its site.", "At a charge of +3, DD-RSH-CAM leaves a force of 1.6 eV/Å, net of any in the perfect cell, on an atom, so that state might gain up to some tenths of an eV by relaxing.", "This Al has no valence electron left to give once the defect's charge is −1, so at +1 and +3 the further holes are on the host's atoms, some of which may have formed a new bond. Only the nearest neighbours are listed, so longer bonds may be left out."]}, "run_times": {"this_property": ["Our DFT code, r²SCAN DFPT permittivity and Born charges with their ground state (12 atoms, 75 k-points, 75-point k-mesh for the density and further k-points of its own for the field's response): 13 s on 4 vCPUs (AMD EPYC).", "Our DFT code, RPA@r²SCAN dielectric matrix at one q-point with its ground state (12 atoms, 9 k-points, 1,173 empty bands, 150 eV screening cutoff): 24 s on 16 vCPUs (AMD EPYC).", "Our DFT code, DD-RSH-CAM single point (12 atoms, 75 k-points): 29 s on 16 vCPUs (AMD EPYC).", "Our DFT code, DD-RSH-CAM's screened stand-in single point with band energies (12 atoms, 75 k-points, bands at 5 k-points): 72 s on 16 vCPUs (AMD EPYC).", "Our DFT code, HSE06 single point with band energies (12 atoms, 75 k-points, bands at 5 k-points): 58 s on 16 vCPUs (AMD EPYC).", "Our DFT code, r²SCAN single point with band energies (12 atoms, 147 k-points, bands at 4 k-points): 11 s on 4 vCPUs (AMD EPYC).", "Our DFT code, r²SCAN DFPT Γ-point phonons, permittivity and Born charges with their ground state (12 atoms, 75 k-points, 75-point k-mesh for the density and further k-points of its own for the field's response): 20 s on 16 vCPUs (AMD EPYC).", "Our DFT code, r²SCAN DFPT Γ-point phonons with their ground state (12 atoms, 288 k-points): 49 s on 16 vCPUs (AMD EPYC).", "pydefect, finite-size charge corrections, 26 runs: 2 to 3 s each on 4 vCPUs, summing to 54 s.", "Its runs, timed or not, include those on the perfect crystal, and the semilocal search for the defect's structures."]}}